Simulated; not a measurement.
{"formula": "Mn3B4", "space_group": "Immm", "property": "vacancy", "of": {"defect": "B vacancy", "site": ["B", "4i", 0, 0, 0.4334], "charge": 0}, "method": {"name": "r²SCAN supercell, relaxed in a fixed cell", "program": "dft", "known_error": "In 25 pure metals the vacancy's energy was 0.3 eV from the measured one on average and up to 1.1 eV off; no alloy or metallic compound was checked, and of magnetic compounds only two oxides, whose O vacancies were 0.3 and 0.9 eV too high."}, "notes": ["It is in a ferromagnetic supercell of 91 atoms that repeats every 9.9 Å.", "In the compound the chemical potential of B is at most its element's, and wherever it is lower, the vacancy costs less by as much.", "An element's sites are numbered in the order in which the structure lists them.", "The remaining notes are on the crystal's structure and ground state.", "r²SCAN can give a metal moments that are too large, or that the real one lacks, and can choose the wrong order."], "values": {"formation_energy_with_its_atom_put_in_its_element_eV": 1.3, "the_same_with_no_atom_moved_eV": 1.39, "element_as": "α-rhombohedral B (space group R-3m)", "change_of_net_moment_muB": -0.4}, "structure": {"cell": {"a": 2.943, "b": 3.004, "c": 12.876}, "sites": [["Mn", "2a", 0, 0, 0], ["Mn", "4j", 0.5, 0, 0.1873], ["B", "4i", 0, 0, 0.4334], ["B", "4j", 0.5, 0, 0.3585]], "relaxed_in": "r²SCAN", "starting_structure": "a measured one from the Crystallography Open Database"}, "ground_state": {"method": "r²SCAN", "program": "dft", "energy_above_hull_meV_per_atom": 20, "magnetic_order": "ferromagnetic"}, "notes_on_the_results": {"notes": ["Of the sites that DFT relaxed, the cheapest is B1.", "Relaxing moves the nearest atoms: 3 B by 0.03 Å inwards on average.", "A learned potential (PET-OMat) gave DFT its first guesses, and found no other low minimum by pushing the atoms around this vacancy. Also relaxed: B2, 0.61 eV higher (its largest move is B's 0.05 Å). That comparison is only on the relaxation's coarser k-points."]}, "run_times": {"this_property": ["The learned potential PET-OMat, relaxations of a supercell with a vacancy (90 atoms, 2 defect positions): 51 s on 16 vCPUs (AMD EPYC).", "r²SCAN relaxation in a fixed cell, 3 runs (3×3×3 k-mesh, spin-polarised, 4 steps): from 2.1 min (91 atoms) to 3.8 min (90 atoms) on 16 vCPUs (AMD EPYC), summing to 8.4 min.", "r²SCAN single point, 4 runs (spin-polarised): from 43 s (7 atoms, 2,496 k-points) to 7.9 min (90 atoms, 192 k-points) on 16 vCPUs (AMD EPYC), summing to 12 min.", "r²SCAN single point (7 atoms, 351 k-points, spin-polarised): 21 s on 4 vCPUs (AMD EPYC).", "Together these used 5.6 vCPU-hours.", "Its runs, timed or not, include those on the perfect crystal, but not any shared ones behind its element's energy."]}}